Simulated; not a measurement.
{"formula": "CsAlBr4", "space_group": "Pnma", "property": "surface energy and band edges", "of": {"face": "(1 0 0)", "termination": "Br, with Al at 1.96 Å, 2 Br at 2.07 Å and Cs at 3.27 Å beneath it as cut"}, "method": {"name": "r²SCAN+rVV10 on a slab", "program": "dft"}, "notes": ["The cut isn't flat, but goes round some atoms.", "The cut breaks 8.3 Cs–Br (3.66 to 3.68 Å) bonds per nm², for the two new faces together.", "The slab is bare and stoichiometric. A learned potential (PET-OMat) chose its cut and starting positions, from which r²SCAN+rVV10 relaxed it, with its middle held.", "The remaining notes are on the crystal's structure and ground state.", "The gap of a halide in r²SCAN+rVV10 is typically 25 to 35% too narrow, by our tests."], "caution": "Some of these results are doubtful; see the notes after them.", "values": {"surface_energy_J_per_m2": null, "ionisation_energy_eV": null, "electron_affinity_eV": null}, "structure": {"cell": {"a": 12.082, "b": 7.404, "c": 9.791}, "sites": [["Cs", "4c", 0.1811, 0.25, 0.1731], ["Al", "4c", 0.0727, 0.25, 0.6926], ["Br", "4c", 0.2277, 0.25, 0.5555], ["Br", "4c", 0.4101, 0.25, 0.9291], ["Br", "8d", 0.0818, 0.0002, 0.8335]], "relaxed_in": "r²SCAN+rVV10", "starting_structure": "a measured one from the Crystallography Open Database", "slab": {"atoms": 24, "thickness_A": 12.1, "surface_cell": {"a": 7.4, "b": 9.79, "gamma": 90.0}}}, "ground_state": {"method": "r²SCAN+rVV10", "program": "dft", "energy_above_hull_meV_per_atom": 5, "magnetic_order": "none"}, "notes_on_the_results": {"notes": ["More than 3.5 Å below the face, neighbouring atoms move 0.5 Å against each other as the slab relaxes, so it may no longer be a piece of this crystal. So its figures are unreliable, and none is given as a value.", "The remaining notes are on the crystal's structure and ground state.", "The crystal lies 5 meV per atom above another structure of this formula, one built by analogy with a form of CsTlBr₄, in space group P2_12_12_1."], "on_the_method": {"known_error": "None applies, since it gives no value."}}, "run_times": {"this_property": ["The learned potential PET-OMat, first guess at the structure, which DFT may not use (24 atoms): 17 s on 4 vCPUs (AMD EPYC).", "The learned potential PET-OMat, screening and relaxations of candidate slabs, 4 runs (at most 128 atoms): from 70 s (1 face) to 8.1 min (13 faces) on 16 vCPUs, summing to 14 min.", "r²SCAN+rVV10 relaxation in a fixed cell, 7 runs (6 k-points, cell with vacuum): from 20 s (24 atoms, 7 steps) to 90 s (72 atoms, 6 steps) on 16 vCPUs, summing to 4.9 min.", "r²SCAN+rVV10 single point, 8 runs (cell with vacuum): from 9 s (48 atoms, 2 k-points) to 43 s (72 atoms, 6 k-points) on 16 vCPUs, summing to 3.0 min.", "r²SCAN+rVV10 single point, 4 runs (24 atoms): from 32 s (4 k-points, cell with vacuum) to 40 s (24 k-points) on 4 vCPUs, summing to 2.4 min.", "r²SCAN+rVV10 single point with band energies, 3 runs (bands at 14 k-points, cell with vacuum): from 42 s (48 atoms, 9 k-points) to 1.9 min (72 atoms, 6 k-points) on 16 vCPUs (AMD EPYC), summing to 3.7 min.", "r²SCAN+rVV10 single point with band energies, 2 runs (24 atoms, bands at 1 k-point): 16 s (8 k-points) and 19 s (12 k-points) on 4 vCPUs (Intel Xeon).", "HSE06 single point with band energies (24 atoms, 8 k-points, bands at 1 k-point): 14 s on 32 vCPUs (AMD EPYC).", "HSE06 single point, 2 runs (cell with vacuum): 25 s (24 atoms, 4 k-points) and 31 s (48 atoms, 2 k-points) on 16 vCPUs (AMD EPYC).", "Together these used 7.5 vCPU-hours.", "These runs were for 4 cuts of its faces together."]}}